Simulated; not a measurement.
{"formula": "NaCa2IO6", "space_group": "P2_1/c", "property": "point defect", "of": {"defect": "O vacancy", "site": ["O", "4e", 0.1769, 0.1749, 0.4543]}, "method": {"name": "DD-RSH-CAM supercell at one k-point, with the atoms held where r²SCAN left them after a search in PBEsol, and corrected for its size", "program": "VASP 6.6.1, with our DFT code for the band gap and the permittivities, and pydefect 0.10.1 for the correction", "known_error": "Seven anion vacancies' levels were 0.2 eV from measured ones on average."}, "notes": ["VASP then ran DD-RSH-CAM on three of the defect's structures and on the perfect cell, with the atoms held. Those are the states that were stable in r²SCAN or might become so, and the hybrid hasn't tested any other charge. The valence-band top is the perfect cell's highest level, moved by r²SCAN's step from its k-point to the true top, and the gap of 7.1 eV is DD-RSH-CAM's by our DFT code. These values leave out spin–orbit coupling, which hardly changes the ground state's gap. DD-RSH-CAM's share of exact exchange falls from 100% at short range to 32% at long range, which is the inverse of the crystal's electronic permittivity, and is half way between at 0.3 Å.", "In our tests on nine oxides of Zn, Cd or main-group metals, DD-RSH-CAM's gap was always wider than the measured one, by 0.7 eV on average. So this gap may be too wide, and levels may lie nearer one edge or both than is given.", "The remaining notes are on the crystal's structure and ground state.", "The gap in r²SCAN is typically 20 to 30% too narrow, by our tests."], "caution": "Some of these results are doubtful; see the notes after them.", "structure": {"cell": {"a": 5.517, "b": 5.797, "c": 9.566, "beta": 124.07}, "sites": [["Na", "2a", 0, 0, 0], ["Ca", "4e", 0.2246, 0.0593, 0.7436], ["I", "2d", 0.5, 0, 0.5], ["O", "4e", 0.1769, 0.1749, 0.4543], ["O", "4e", 0.2636, 0.7333, 0.4276], ["O", "4e", 0.3933, 0.0565, 0.2789]], "relaxed_in": "r²SCAN", "starting_structure": "a calculated one from the Materials Project"}, "values": {"host_band_gap_eV": 7.09, "stable_charges": [2, 1, 0], "further_charges_may_be_stable": true, "transition_levels": [{"charges": "+2/+1", "above_valence_band_eV": 3.45, "below_conduction_band_eV": 3.64}, {"charges": "+1/0", "above_valence_band_eV": 3.71, "below_conduction_band_eV": 3.38}]}, "ground_state": {"method": "r²SCAN", "program": "our DFT code", "energy_above_hull_meV_per_atom": 0, "magnetic_order": "none"}, "notes_on_the_results": {"notes": ["Charges from +2 to 0 were calculated, in a supercell of 80 atoms whose images lie 11.0 Å apart. There, at one mean-value k-point, away from Γ, VASP relaxed ten defect structures with PBEsol, and then, with r²SCAN, the best at each charge that the defect held. A relaxation stops, often at its first step in the second functional, once it is predicted to gain under 4 meV more in the first or 8 meV in the second, and that gain is counted. One that runs out of steps may have up to 50 meV left. The size correction (after Kumagai and Oba) uses a static permittivity of 8.8 to 12.4 by axis. Of three sites it is on the one that is lowest at a charge of +2, by 0.18 and 0.28 eV in PBEsol. Its other charges were started only there, and on another site its levels may differ.", "As the Fermi level rises through the gap, the defect's charge goes from +2 to +1, then 0. (+2/+1) lies 3.45 eV above the valence-band top and 3.64 eV below the conduction-band bottom. (+1/0) lies 3.71 eV above the valence-band top and 3.38 eV below the conduction-band bottom. No negative state was found to be stable in the gap.", "Counting from the valence-band top, the study from r²SCAN's energies, in HSE06's gap of 4.9 eV, has (+2/+1) at 1.82 eV; (+1/0) at 2.14 eV. That puts (+2/+1) 3.07 eV and (+1/0) 2.75 eV below HSE06's conduction-band bottom.", "At a charge of +2, one O atom nearby moves 1.5 Å, to lie between two empty sites, and then has 1 I at 1.84 Å and 2 Ca at 2.46 to 2.56 Å. At a charge of +1, with one unpaired electron and 95% of the atoms' spin on four O and one I, one O atom nearby moves 2.7 Å, into the empty site (so that the vacancy is then on that atom's site), and then has 1 I at 1.91 Å, 1 Na at 2.27 Å and 2 Ca at 2.42 to 2.59 Å. At a charge of 0, its nearest I (at first 1.88 Å away) moves about 0.2 Å inwards, and its nearest Na (at first 2.27 Å away) moves about 0.05 Å outwards.", "At a charge of 0, DD-RSH-CAM leaves a force of 1.9 eV/Å, net of any in the perfect cell, on an atom, so that state might gain up to some tenths of an eV by relaxing.", "No run was made at a negative charge, since the search stops where PBEsol shows no level of the defect's own for more electrons, so such a state isn't ruled out.", "At a charge of +1 the vacancy has moved from the site that is named to a neighbouring one, which may be of another kind. Only the nearest neighbours are listed, so longer bonds may be left out."]}, "run_times": {"this_property": ["Our DFT code, r²SCAN DFPT permittivity and Born charges with their ground state (20 atoms, 36 k-points, further k-points of its own for the field's response): 15 s on 16 vCPUs (AMD EPYC).", "Our DFT code, RPA@r²SCAN dielectric matrix at one q-point with its ground state (20 atoms, 2 k-points, 1,057 empty bands, 150 eV screening cutoff): 46 s on 16 vCPUs (Intel Xeon).", "Our DFT code, DD-RSH-CAM single point (20 atoms, 24 k-points): 83 s on 16 vCPUs (Intel Xeon).", "Our DFT code, DD-RSH-CAM's screened stand-in single point with band energies (20 atoms, 24 k-points, bands at 3 k-points): 80 s on 16 vCPUs (Intel Xeon).", "Our DFT code, r²SCAN single point (20 atoms, 36 k-points): 14 s on 4 vCPUs (Intel Xeon).", "Our DFT code, HSE06 single point with band energies (20 atoms, 24 k-points, bands at 3 k-points): 67 s on 16 vCPUs (Intel Xeon).", "Our DFT code, r²SCAN single point with band energies (20 atoms, 72 k-points, bands at 4 k-points): 19 s on 4 vCPUs (Intel Xeon).", "Our DFT code, r²SCAN DFPT Γ-point phonons, permittivity and Born charges with their ground state (20 atoms, 36 k-points, further k-points of its own for the field's response): 41 s on 16 vCPUs (AMD EPYC).", "pydefect, finite-size charge corrections, 10 runs: 2 to 3 s each on 4 vCPUs, summing to 21 s.", "Its runs, timed or not, include those on the perfect crystal, and the semilocal search for the defect's structures."]}}